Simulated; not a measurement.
{"formula": "In2GeS4", "space_group": "C2/m", "property": "surface energy and band edges", "of": {"face": "(1 0 0)", "termination": "half a plane of Ge, with S at 1.58 Å beneath it as cut"}, "method": {"name": "r²SCAN on a slab, with HSE06 for the band edges that are marked so", "program": "dft", "known_error": "In our tests on ten faces, ionisation energies were on average 0.4 eV off in HSE06 and 0.8 in r²SCAN, and up to 1.1 and 1.7 too low (MgO), and seven faces' affinities 0.3 and 0.4 eV off on average, and up to 0.9 and 1.2; the surface energy is untested."}, "notes": ["The cut leaves half of one plane on each side, and a face that ends in a whole plane can have very different values.", "The cut breaks 12.0 Ge–S (2.70 to 2.72 Å) bonds per nm², for the two new faces together.", "The slab is bare and stoichiometric. A learned potential (PET-OMat) chose its cut and starting positions, from which r²SCAN relaxed it, with its middle held. A reconstruction may have been missed."], "caution": "Some of these results are doubtful; see the notes after them.", "structure": {"cell": {"a": 13.735, "b": 3.85, "c": 6.51, "beta": 114.57}, "sites": [["In", "4i", 0.2741, 0, 0.2865], ["Ge", "2a", 0, 0, 0], ["S", "4i", 0.1263, 0, 0.4474], ["S", "4i", 0.3612, 0, 0.007]], "relaxed_in": "r²SCAN", "starting_structure": "a calculated one from the Alexandria database", "slab": {"atoms": 42, "thickness_A": 18.7, "surface_cell": {"a": 6.51, "b": 7.7, "gamma": 90.0}}}, "values": {"surface_energy_J_per_m2": 0.096, "ionisation_energy_eV": 5.1, "electron_affinity_eV": 4.33, "ionisation_energy_hse06_eV": 5.28, "electron_affinity_hse06_eV": 4.13, "gap_at_face_eV": 0.77, "tensile_surface_stress_averaged_over_directions_N_per_m": 0.2, "outer_atoms_move_out_from_slab_middle_A": {"Ge": -0.37}}, "ground_state": {"method": "r²SCAN", "program": "dft", "energy_above_hull_meV_per_atom": 80, "magnetic_order": "none"}, "notes_on_the_results": {"notes": ["The face is weakly bound and r²SCAN lacks long-range dispersion forces, so its surface energy may be too low.", "The remaining notes are on the crystal's structure and ground state.", "Another structure of this formula, one built by analogy with a form of PbIn₂S₄, in space group Pnma, lies 38 meV per atom below the crystal.", "At its size, the gap in r²SCAN is typically 20 to 40% too narrow, by our tests, and can be under half the real one."]}, "run_times": {"this_property": ["The learned potential PET-OMat, first guess at the structure, which DFT may not use (7 atoms): 12 s on 4 vCPUs (AMD EPYC).", "The learned potential PET-OMat, screening and relaxations of candidate slabs, 3 runs (at most 128 atoms): from 42 s (1 face) to 3.4 min (15 faces) on 16 vCPUs, summing to 5.1 min.", "r²SCAN relaxation in a fixed cell, 7 runs (cell with vacuum): from 15 s (28 atoms, 12 k-points, 5 steps) to 75 s (84 atoms, 8 k-points, 8 steps) on 16 vCPUs, summing to 4.3 min.", "r²SCAN single point, 7 runs: from 8 s (7 atoms, 200 k-points) to 86 s (28 atoms, 20 k-points, cell with vacuum) on 4 vCPUs, summing to 4.1 min.", "r²SCAN single point, 7 runs: from 12 s (28 atoms, 24 k-points, cell with vacuum) to 46 s (84 atoms, 15 k-points, cell with vacuum) on 16 vCPUs, summing to 3.4 min.", "r²SCAN single point with band energies (42 atoms, 20 k-points, bands at 20 k-points, cell with vacuum): 4 s on one H100 GPU.", "r²SCAN single point with band energies, 2 runs (7 atoms, bands at 1 k-point): 6 s (108 k-points) and 7 s (135 k-points) on 4 vCPUs.", "r²SCAN single point with band energies, 2 runs (cell with vacuum): 84 s (42 atoms, 24 k-points, bands at 24 k-points) and 2.8 min (84 atoms, 15 k-points, bands at 17 k-points) on 16 vCPUs (Intel Xeon).", "HSE06 single point with band energies (7 atoms, 108 k-points, bands at 8 k-points): 13 s on 16 vCPUs (AMD EPYC).", "HSE06 single point, 3 runs (cell with vacuum): from 36 s (28 atoms, 9 k-points) to 2.8 min (56 atoms, 6 k-points) on 16 vCPUs, summing to 5.8 min.", "Together these used 6.4 vCPU-hours and 4 s of an H100.", "These runs were for 4 cuts of its faces together."]}}